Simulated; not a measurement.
{"formula": "AgNiSbS3", "space_group": "P2_12_12_1", "property": "point defect", "of": {"defect": "Ni on Sb's site"}, "method": {"name": "r²SCAN supercell at one k-point, searched from several starting structures in PBEsol, corrected for its size, and set against HSE06's band edges", "program": "VASP 6.6.1, with our DFT code for the band edges and the permittivity, and pydefect 0.10.1 for the correction"}, "notes": ["Charges from +1 to −3 were calculated, in a supercell of 96 atoms whose images lie 12.8 Å apart. There, at one mean-value k-point, away from Γ, VASP relaxed 26 defect structures with PBEsol, and then, with r²SCAN, the best at each charge that the defect held. A relaxation stops, often at its first step in the second functional, once it is predicted to gain under 4 meV more in the first or 8 meV in the second, and that gain is counted. One that runs out of steps may have up to 50 meV left. The size correction (after Kumagai and Oba) uses a static permittivity of 15 to 21 by axis.", "Where Ni has a partly filled d or f shell, its levels are less sure, since r²SCAN misplaces such a shell.", "The remaining notes are on the crystal's structure and ground state.", "r²SCAN puts Cu's and Ag's filled d levels too high, so such a compound's gap is typically 0.6 to 1.1 eV too narrow, and can close."], "caution": "Some of these results are doubtful; see the notes after them.", "values": {"host_band_gap_eV": 1.72, "stable_charges": [0, -1], "transition_levels": [{"charges": "0/-1", "above_valence_band_eV": 0.95, "below_conduction_band_eV": 0.77}], "formation_energy_with_fermi_level_at_valence_band_top_eV": {"+1": 1.88, "0": 1.17, "-1": 2.12}, "formation_energy_with_fermi_level_in_mid_gap_eV": 1.17, "growth_for_these_energies": {"favours_the_defect": "most", "chemical_potentials_from_elements_at_0_K_eV": {"Ni": -0.5, "Sb": -0.11}, "in_equilibrium_with": ["the phases into which the crystal would decompose, in its place", "elemental Ag", "solid NiS", "solid AgSbS₂ from the Materials Project", "solid Ni₃S₄ from the Materials Project"]}, "opposite_growth": {"chemical_potentials_from_elements_at_0_K_eV": {"Ni": -0.5, "Sb": -0.08}, "in_equilibrium_with": ["the phases into which the crystal would decompose, in its place", "solid NiS", "solid Ni₃S₄ from the Materials Project", "solid NiSbS from the Materials Project"], "adds_to_formation_energy_eV": 0.03}, "unpaired_electrons": {"0": 1, "-1": 0}, "capture_of_a_carrier": {"charge_before": -1, "captures": "hole", "zero_phonon_line_eV": 0.95, "relaxation_energy_eV": 0.14, "mean_phonon_energy_meV": 16, "huang_rhys_factor": 8.8, "classical_barrier_to_nonradiative_capture_eV": 1.12, "emission_peak_if_radiative_eV": 0.81, "emission_width_at_300_K_eV": 0.21}}, "structure": {"cell": {"a": 5.075, "b": 7.727, "c": 13.024}, "sites": [["Ag", "4a", 0.0277, 0.1283, 0.4399], ["Ni", "4a", 0.018, 0.6125, 0.7445], ["Sb", "4a", -0.0054, 0.1524, 0.1333], ["S", "4a", 0.1638, 0.1246, 0.911], ["S", "4a", 0.1952, 0.3563, 0.7097], ["S", "4a", 0.2126, 0.6047, 0.8942]], "relaxed_in": "r²SCAN", "starting_structure": "a calculated one from the Open Quantum Materials Database"}, "ground_state": {"method": "r²SCAN", "program": "our DFT code", "energy_above_hull_meV_per_atom": 33, "magnetic_order": "none"}, "notes_on_the_results": {"notes": ["Aligned by the mean electrostatic potential, HSE06's valence-band top lies 0.62 eV below r²SCAN's, and its conduction-band bottom 0.44 eV above r²SCAN's, whose gap is 0.67 eV with the supercell's settings. These values leave out spin–orbit coupling, which narrows the ground state's gap by 0.02 eV. Unless it is said below, a deep level stays put while those edges move, so its depth changes by that edge's shift.", "At a charge of −1, it has 4 S at 2.14 to 2.39 Å, where Sb had 3 S at 2.47 to 2.55 Å, and lies 1.1 Å off the site. At a charge of 0, with one unpaired electron and 51% of the atoms' spin on one Ni, it has 4 S at 2.14 to 2.38 Å, where Sb had 3 S at 2.47 to 2.55 Å, and lies 1.0 Å off the site.", "These energies put the crystal 33 meV per atom above its competing phases of other formulas, so it is taken as level with them, which narrows the chemical potentials' range or fixes them.", "At a charge of −1 the defect can capture a hole from the valence-band top, which frees 0.95 eV. The atoms then move, by 3.1 amu^½ Å in mass-weighted distance, and give 0.14 eV to phonons, so the emission peaks at 0.81 eV. Of that relaxation, 0.03 eV is the correction for the cell's size, mostly for the ions' polarisation beyond it. The motion and its forces are only those within the cell. By the forces that set off that motion, the phonons' mean energy is 16 meV, and so the Huang–Rhys factor is 8.8. That makes the band 0.11 eV wide at half its height in the cold, and 0.21 eV at 300 K. The two states' parabolas cross 1.1 eV up, which is the classical barrier to capture without light. Any error in HSE06's gap passes into these energies. Stiff modes rule the phonons' mean energy, so the Huang–Rhys factor is a lower bound. This isn't the light of a transition within Ni's own d or f shells, which wasn't calculated. In our tests in GaN, this method's emission peaks were 0.15 to 0.9 eV too low.", "At a charge of +1, where it isn't stable, the last carriers may be the band's own, which only so small a cell holds near the defect. Only the nearest neighbours are listed, so longer bonds may be left out."], "on_the_method": {"known_error": "This sort of defect wasn't checked systematically, but donors' levels deeper than 0.1 eV were 0.4 eV from measured ones on average, and anion vacancies' 0.6 eV; formation energies were 0.5 eV off for Schottky and Frenkel pairs, nearly all in halides, and a like calculation of neutral oxygen vacancies was 0.8 eV off."}}, "run_times": {"this_property": ["Our DFT code, r²SCAN single point (24 atoms, 24 k-points): 36 s on 4 vCPUs (Intel Xeon).", "Our DFT code, HSE06 single point with band energies (24 atoms, 30 k-points, bands at 7 k-points): 3.8 min on 32 vCPUs (AMD EPYC).", "Our DFT code, r²SCAN single point with band energies (24 atoms, 48 k-points, bands at 4 k-points): 69 s on 4 vCPUs (Intel Xeon).", "Our DFT code, r²SCAN DFPT Γ-point phonons, permittivity and Born charges with their ground state (24 atoms, 80 k-points, further k-points of its own for the field's response): 9.6 min on 16 vCPUs (Intel Xeon).", "pydefect, finite-size charge corrections, 32 runs: 2 to 4 s each on 4 vCPUs, summing to 69 s.", "Its runs, timed or not, include those on the perfect crystal, and any on an element, but not those behind its hull of competing phases."]}}